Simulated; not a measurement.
{"formula": "LaPd10Cu2", "space_group": "Fmmm", "property": "relaxed structure and formation energy", "method": {"name": "r²SCAN", "program": "dft", "known_error": "On alloys and other crystals with few anions or none in our tests, it missed measured formation enthalpies by 0.05 eV per atom and volumes by 1.5% on average. Its competing phases and elements may have used any of our builds. Put on one zero, their energies agreed within 0.13 meV per atom in nine of ten, but about one magnetic run in fifty ended in another state."}, "notes": ["A learned potential took the relaxation's first steps, and DFT finished it. No distortion of lower symmetry was looked for, except any that an order of spins or orbitals brings, so the crystal may be unstable against one.", "The hull is built from a list of measured and predicted phases of these elements, in the same method. Most of those were relaxed by a learned potential and then loosely by DFT, which in a few left the potential's cell as it was.", "In our tests the cohesive energies of 22 transition metals missed by 0.4 eV per atom on average, and a compound carries its elements' errors in proportion.", "The states at the Fermi level are averaged over about 0.1 eV.", "A label such as Pd1 counts that element's sites, in the structure's order.", "The formation energy is relative to double hcp La, fcc Pd (ferromagnetic in r²SCAN, unlike the real metal; the moments lower that metal by about 10 meV per Pd atom) and fcc Cu.", "Our list of phases has no other structure of this formula, so none was compared."], "values": {"formation_energy_eV_per_atom": -0.294, "energy_above_hull_meV_per_atom": 18, "cohesive_energy_eV_per_atom": 4.35, "band_gap_eV": 0.0, "states_at_fermi_level_per_eV_per_atom": 0.9, "unenhanced_sommerfeld_coefficient_mJ_per_K2_per_mol_of_atoms": 2.12, "density_g_per_cm3": 10.66, "volume_Å3_per_atom": 15.93, "magnetic_order": "none", "dimensions_of_bonding": 3, "is_polar": false, "nearest_neighbours_Å": {"Pd–Cu": 2.56, "Pd–Pd": 2.57, "La–Pd": 3.14}, "neighbours": {"La": "16 Pd (4 at 3.14, 8 at 3.25 and 4 at 3.41 Å) and 4 Cu at 3.44 Å", "Pd1": "10 Pd (2 at 2.57, 4 at 2.64 and 4 at 2.81 Å) and 2 La at 3.41 Å [icosahedron]", "Pd2": "2 Cu at 2.56 Å, 8 Pd at 2.64 to 2.94 Å and 2 La at 3.25 Å [distorted icosahedron]", "Pd3": "2 Cu at 2.66 Å, 11 Pd at 2.71 to 3.27 Å and 1 La at 3.14 Å", "Cu": "8 Pd (4 at 2.56 and 4 at 2.66 Å), 2 Cu at 2.57 Å and 2 La at 3.44 Å [icosahedron]"}, "lowest_mixture_of_other_formulas": [{"formula": "LaPd5", "space_group": "P6/mmm", "share_of_atoms": 0.462, "formation_energy_eV_per_atom": -0.594, "structure_is_from": "the Materials Project"}, {"formula": "PdCu", "space_group": "Pm-3m", "share_of_atoms": 0.308, "formation_energy_eV_per_atom": -0.124, "structure_is_from": "the Materials Project"}, {"formula": "Pd", "share_of_atoms": 0.231}], "energy_above_that_mixture_meV_per_atom": 18}, "structure": {"cell": {"a": 5.143, "b": 12.64, "c": 12.747}, "sites": [["La", "4a", 0, 0, 0], ["Pd", "8e", 0.25, 0.25, 0], ["Pd", "16m", 0, 0.1073, 0.3868], ["Pd", "16m", 0, 0.1702, 0.1791], ["Cu", "8d", 0.25, 0, 0.25]], "relaxed_in": "r²SCAN", "before_relaxation": {"source": "a calculated one from the Alexandria database", "space_group": "Fmmm", "cell": {"a": 5.19, "b": 12.813, "c": 12.871}, "sites": [["La", "4a", 0, 0, 0], ["Pd", "8e", 0.25, 0.25, 0], ["Pd", "16m", 0, 0.1069, 0.3876], ["Pd", "16m", 0, 0.1704, 0.1789], ["Cu", "8d", 0.25, 0, 0.25]]}}, "notes_on_the_results": {"notes": ["The relaxed crystal is itself among the listed phases, one from Alexandria.", "No lower state came from starting with parallel or opposed spins."]}, "run_times": {"relaxation_and_ground_state": ["The learned potential PET-MAD, first guess at the structure, which DFT may not use (13 atoms): 12 s on 4 vCPUs (Intel Xeon).", "r²SCAN single point, 13 runs (13 atoms): from 13 s (160 k-points, light settings) to 35 s (160 k-points, spin-polarised, light settings) on 4 vCPUs (AMD EPYC), summing to 5.0 min.", "r²SCAN single point, 7 runs: from 16 s (13 atoms, 500 k-points) to 29 s (26 atoms, 80 k-points, spin-polarised, light settings) on 16 vCPUs (AMD EPYC), summing to 2.4 min.", "r²SCAN relaxation (13 atoms, 180 k-points, 4 steps): 14 s on 16 vCPUs (AMD EPYC).", "r²SCAN single point with band energies (13 atoms, 256 k-points, bands at 224 k-points): 25 s on 16 vCPUs (AMD EPYC).", "Together these used 69 vCPU-minutes."]}}